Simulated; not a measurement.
{"formula": "CoBe4Ga", "space_group": "F-43m", "property": "band gap", "method": {"name": "HSE06, without phonons or spin–orbit coupling, but for the values that name the coupling", "program": "dft", "known_error": "In our tests on eight compounds of Cr, Fe, Co or Ni without moments, HSE06's gap was always wider than the measured one, by 0.5 to 2.3 eV, about as much as it lay above plain r²SCAN's."}, "notes": ["HSE06's band edges were sought on its k-mesh, at points where the ground state's bands lie at or near their edges, and where its own levels pointed to a narrower gap. So a place that symmetry doesn't fix is usually taken from those bands, and is only rough.", "Coordinates of k are in the reciprocal axes of the conventional cell."], "structure": {"cell": {"a": 5.946}, "sites": [["Co", "4a", 0, 0, 0], ["Be", "16e", 0.626, 0.626, 0.626], ["Ga", "4c", 0.25, 0.25, 0.25]], "relaxed_in": "r²SCAN", "starting_structure": "a calculated one from the Open Quantum Materials Database"}, "values": {"band_gap_eV": 0.11, "gap_type": "indirect", "valence_top_at": "near k = (0.24, 0.24, 0)", "conduction_bottom_at": "X", "least_direct_gap_eV": 1.02, "least_direct_gap_at": "W", "band_gap_with_spin_orbit_eV": 0.11}, "ground_state": {"method": "r²SCAN", "program": "dft", "energy_above_hull_meV_per_atom": 0, "band_gap_eV": 0.06, "magnetic_order": "none"}, "notes_on_the_results": {"notes": ["Spin–orbit coupling doesn't change the gap in r²SCAN on this structure, and so is taken not to change HSE06's."]}, "run_times": {"this_property": ["HSE06 single point with band energies (6 atoms, 7×7×7 k-mesh, bands at 5 k-points): 13 s on 16 vCPUs (AMD EPYC).", "r²SCAN+SOC single point with band energies (6 atoms, 7×7×7 k-mesh, with a search for the band edges over many further k-points): 10 s on 4 vCPUs (AMD EPYC).", "Together these used 4.1 vCPU-minutes.", "Of these, the runs added for a study of the band edges with spin–orbit coupling (methods run: r²SCAN+SOC) used 40 vCPU-seconds.", "A calculation may also rest on runs that weren't added for it."]}}